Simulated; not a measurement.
{"formula": "Hf4Al11Si", "space_group": "Pmmm", "property": "orbital make-up of the electronic states", "method": {"name": "r²SCAN, with Löwdin's projections of the states", "program": "our DFT code", "known_error": "In our tests on 61 crystals, our DFT code and VASP agreed within 0.05 eV on a centre and 1 point on a share nine times in ten, but another choice of orbitals often changes a share by 10 to 60% of itself, and typically moves a centre by 0.1 eV, or by 0.3 for an early metal's d and 0.7 for a metal's p."}, "notes": ["Our DFT code projects the states on free atoms' orbitals, made orthogonal by Löwdin's method, and our own script averages over energy, so counts and shares are approximate.", "A shell's centre is the mean energy of the middle 80% of its filled states, over all its element's atoms, and its marks are the means around their 10% and 90% points. Its count includes its share of the bonds, so a formally empty shell has one too.", "Energies are from the Fermi level, and states are counted down to −17 eV. A shell may have gaps between its marks, so its centre is a mean and needn't be a level. Weight in a distant band can pull a mark far out, and the centre too.", "Densities of states are of both spins, and are converged to about 5%, except beside narrow peaks and in dips. Those at the Fermi level are averaged over about 0.1 eV, so beside a steep edge they take in its tail.", "The rest of the states lies in shells that aren't named, such as most elements' outer s, or in no orbital, as between the atoms. Most metals' empty p shells aren't projected on, so their neighbours' counts and shares take in part of that weight.", "These states are calculated without spin–orbit coupling, which would split Hf 5d."], "values": {"filled_shells": {"Hf 5d": {"electrons_per_atom": 3.6, "centre_eV": -2.78, "lower_mark_eV": -6.3, "upper_mark_eV": -0.7}, "Al 3p": {"electrons_per_atom": 2.1, "centre_eV": -4.1, "lower_mark_eV": -8.4, "upper_mark_eV": -1.3}, "Si 3p": {"electrons_per_atom": 2.8, "centre_eV": -4.38, "lower_mark_eV": -7.8, "upper_mark_eV": -1.6}}, "states_at_the_fermi_level_per_eV_per_atom": 0.31, "mean_states_per_eV_per_atom_in_ranges_from_the_fermi_level": {"−1.5 to 0 eV": 0.3, "−0.3 to 0 eV": 0.29, "0 to 0.3 eV": 0.32, "0 to 1.5 eV": 0.43}, "shares_at_the_fermi_level_percent": {"Hf 5d": 49, "Al 3p": 30, "Si 3p": 5, "the rest": 16}, "states_at_the_fermi_level_per_eV_per_atom_of_its_element": {"Hf 5d": 0.6, "Al 3p": 0.13, "Si 3p": 0.24}}, "structure": {"cell": {"a": 3.944, "b": 3.983, "c": 16.962}, "sites": [["Hf", "2q", 0, 0, 0.1215], ["Hf", "2t", 0.5, 0.5, 0.385], ["Al", "1b", 0.5, 0, 0], ["Al", "1d", 0.5, 0, 0.5], ["Al", "1e", 0, 0.5, 0], ["Al", "2q", 0, 0, 0.3727], ["Al", "2r", 0, 0.5, 0.2511], ["Al", "2s", 0.5, 0, 0.2511], ["Al", "2t", 0.5, 0.5, 0.1243], ["Si", "1g", 0, 0.5, 0.5]], "relaxed_in": "r²SCAN", "starting_structure": "a calculated one, made by putting other elements into a structure from the Materials Project or the Crystallography Open Database and relaxing it with the learned potential PET-OMat"}, "ground_state": {"method": "r²SCAN", "program": "our DFT code", "energy_above_hull_meV_per_atom": 24, "magnetic_order": "none"}, "notes_on_the_results": {"notes": ["Within 1.5 eV of the Fermi level the density of states, per eV and atom and averaged over about 0.1 eV, is highest (0.57) at the upper end of that range. Within 1.5 eV of the Fermi level it is lowest (0.21) at −0.55 eV."]}, "run_times": {"this_property": ["Our DFT code, r²SCAN single point with density of states (16 atoms, 243 k-points, 1,156-point k-mesh for the density of states): 38 s on 16 vCPUs (AMD EPYC)."]}}